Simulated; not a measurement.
{"formula": "Ba3MoO6", "space_group": "R-3", "property": "spin–orbit splittings at the band edges", "method": {"name": "r²SCAN with spin–orbit coupling", "program": "dft", "known_error": "In our tests on 11 semiconductors with no atom heavier than tellurium, r²SCAN's split-off energies were typically 5% under the measured ones (in Carrier and Wei, arXiv:cond-mat/0403409), while its gaps are usually too narrow, and its spin splittings have had only one test against measurement (Sakano et al., arXiv:1205.3005)."}, "notes": ["The bands, and so the gap, were made self-consistent with spin–orbit coupling, with no atom moved.", "The crystal has an inversion, which with time reversal keeps every level twofold, so no band's spins are split.", "Coordinates of k are in the reciprocal axes of the conventional cell.", "The remaining notes are on the crystal's structure and ground state.", "The gap in r²SCAN is typically 20 to 30% too narrow, by our tests."], "values": {"r²SCAN_gap_without_the_coupling_eV": 2.78, "r²SCAN_gap_with_the_coupling_eV": 2.77, "valence_top_at": "near k = (0.04, 0.21, 1.08)", "conduction_bottom_at": "zone-boundary point k = (0.5, 0.5, 0)", "valence_spin_splitting_meV": 0, "valence_spin_splitting_coefficient_α_eV_Å": 0, "conduction_spin_splitting_meV": 0, "conduction_spin_splitting_coefficient_α_eV_Å": 0}, "structure": {"cell": {"a": 10.305, "c": 11.999}, "sites": [["Ba", "18f", 0.0401, 0.2692, 0.2064], ["Mo", "3a", 0, 0, 0], ["Mo", "3b", 0, 0, 0.5], ["O", "18f", 0.0249, 0.1635, 0.9059], ["O", "18f", 0.0225, 0.1674, 0.4104]], "relaxed_in": "r²SCAN", "starting_structure": "a calculated one from the Alexandria database"}, "ground_state": {"method": "r²SCAN", "program": "dft", "energy_above_hull_meV_per_atom": 60, "magnetic_order": "none"}, "notes_on_the_results": {"notes": ["Without the coupling, neither edge is a threefold level that lies clear of the other bands, so no split-off energy is given.", "The remaining notes are on the crystal's structure and ground state.", "Another structure of this formula, one from Alexandria in space group P2_1/c, lies 37 meV per atom below the crystal."]}, "run_times": {"this_property": ["r²SCAN+SOC single point with band energies (20 atoms, 32 k-points, with a search for the band edges over many further k-points): 16 s on 16 vCPUs (AMD EPYC)."]}}